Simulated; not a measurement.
{"layers_of": "CHC", "formula": "C2H", "series": "Only the coverage changes.", "face": "Ti₅Si₃(0001)", "about": "Part of a network of reactions for the thermal atomic layer deposition of Ti5Si3 on itself. The slab was cut from the crystal at rev-vdW-DF2's lattice (a = 7.444, c = 5.105 Å), and is 7.7 Å thick, with its lowest 53% of atoms held and Si and Ti outermost. In rev-vdW-DF2 it had the lowest surface energy of 13 endings of 3 low-index faces that aren't polar, each in its smallest cell, at chemical potentials midway between those of the film's equilibria with its two neighbouring solids. It's a magnet in rev-vdW-DF2, with up to 0.3 μB on an atom, and the learned potentials that proposed its structures take no spin. In rev-vdW-DF2's tests of this slab with Cl, CO and an adatom, a finer k-mesh than the energies' moved an energy of adsorption by up to 0.005 eV (0.2%), and more held layers by 0.08 eV (3.8%), where the percentages are of those energies' mean size. The moments lie in the slab's held underside, and the calculated crystal has none. They vary by a few μB a cell with the method and the k-mesh, at little cost in energy. r²SCAN+rVV10 would make the clean slab a stronger magnet, and 10 meV an atom lower than without spin, but that state isn't used.", "method": "Plane-wave PAW DFT in our DFT code. rev-vdW-DF2 made the structures and vibrations, from starts that learned potentials proposed, and r²SCAN+rVV10, optB88-vdW and RPBE are single points on those structures. optB88-vdW is close kin to rev-vdW-DF2, so their agreement shows little. RPBE has no dispersion, so it binds large fragments too weakly, to the slab and to each other. A star marks what is adsorbed. Energies are electronic, with no zero-point energy unless they say so. PET-MAD ran with D3 dispersion. The slab is Ti54Si36, with its lowest 48 atoms held, in a cell of 1.44 nm² by 25 Å, with a dipole correction. Its k-mesh is 2×2 shifted for structures and 3×3 shifted for energies, which are extrapolated from a Gaussian smearing of 0.2 eV. Each energy had a search for lower electronic states. rev-vdW-DF2's also tested for a magnet, and the other methods have spin only where it found one. Each layer is the lowest that was found with every copy whole and touching the slab, and with no atom of the slab over about 1.8 Å from its site. It has to repeat with the cell, so an order that doesn't fit is missed. Copies may not come within bonding distance, of about 1.25 single bonds, except by metal, Si or B atoms, or as bare P. Nothing here tests a layer against breaking up, or against a compound of the film.", "known_errors": ["Against 9 binding energies of H, O and small molecules on Ru, Rh and Ir, derived from measurements, the mean absolute error was 0.33 eV (29% of the mean size) in rev-vdW-DF2, 0.49 (43%) in r²SCAN+rVV10, 0.33 (29%) in optB88-vdW and 0.29 (25%) in RPBE. In rev-vdW-DF2, all of them were too strong. RPBE's error is mostly that of NH₃ and two alkanes, which it binds too weakly or not at all. In rev-vdW-DF2, 7 differences between them of over 0.2 eV (0.61 on average) were 25% off, and 100% had the right sign. So rev-vdW-DF2 missed our pass mark (0.2 eV and 25%, with differences under 50% off and 85% right in sign). Trends between faces are barely tested. No measured case had a halogen, a precursor or a large ligand, or was on Mo or a compound.", "Against the 7 densest layers seen in vacuum on Ru and Rh, the mean absolute error was 0.10 of a layer (17% of the mean size) in rev-vdW-DF2, 0.14 (23%) in r²SCAN+rVV10, 0.10 (17%) in optB88-vdW and 0.08 (14%) in RPBE. Ours end where one more molecule binds by under 30 kT, partly at assumed temperatures, and Cl's and Br's were 56% and 31% too dense in rev-vdW-DF2, though slow sticking may limit the measured ones. Against 2 measured falls of binding with coverage on Ru, the mean absolute error was 0.18 eV (41% of the mean size) in rev-vdW-DF2, 0.15 (34%) in r²SCAN+rVV10, 0.18 (40%) in optB88-vdW and 0.07 (16%) in RPBE. So rev-vdW-DF2 met our pass mark (20% in the layers, and 0.2 eV and 50% in the falls). No measured case was of a large ligand, or on Mo or a compound.", "For 42 random fragments and faces, a search twice as long from another seed differed by 0.010 eV a copy on average over 216 counts (4% of their mean change with coverage), and 0.24 at worst, where no atom of the slab had moved by over 0.8 Å. Where one had, it was 0.037 eV a copy on average over 69 counts (11% of their mean change with coverage), and 0.23 at worst.", "In 54 random cases with no spin in the narrower cells, VASP's r²SCAN+rVV10 gave the changes in a copy's mean energy with coverage within 0.011 eV of this program's on average (2.4% of their mean size), and 0.05 eV at worst."], "search": "At each count the learned potential PET-MAD began 48 to 96 relaxations, of ordered and random arrangements and of changes to the lowest. Another learned potential also ranked the lowest, with short anneals. DFT relaxed up to 4 of each count, and a lower one may exist.", "reaction": "2 CH4(g) → CHC* + 3.5 H2(g)", "how_to_read": "A further copy's energy is the mean for those added since the row before. Structures have z from the clean slab's highest atom. Distances between copies leave out H. Only the last listed copy vibrates, with everything else still, and it needn't be a typical one.", "clean_face_in_rev-vdW-DF2": {"sides_Å": [[12.89, 0.0], [-6.45, 11.17]], "repeats_of_its_smallest_cell": 3, "work_function_eV": 4.54, "highest_atoms_Å": "Ti 4.30 7.44 -1.13; Ti 4.30 0.00 -1.13; Ti -2.15 3.72 -1.13; Ti 2.15 3.72 -1.13; Ti -4.30 7.44 -1.14; Ti 8.60 0.00 -1.13; Ti 0.00 5.57 -0.20; Ti 6.45 9.29 -0.20; Ti 6.45 1.84 -0.20; Ti 4.82 4.66 -0.20; Ti -1.62 8.38 -0.20; Ti 11.27 0.94 -0.21; Ti 1.63 8.38 -0.20; Ti 1.63 0.94 -0.20; Ti 8.08 4.66 -0.20; Si 0.00 2.87 0.00; Si 6.45 6.60 0.00; Si 0.00 10.32 0.00; Si 2.49 6.01 0.00; Si -3.96 9.73 0.00; Si 8.94 2.28 0.00; Si 3.96 9.73 0.00; Si 3.96 2.28 0.00; Si -2.49 6.01 0.00"}, "layers": [{"copies": 1, "per_nm²": 0.7, "each_further_copy_eV": {"rev-vdW-DF2": 0.86, "r²SCAN+rVV10": 1.06, "optB88-vdW": 0.92, "RPBE": 1.69, "range": "0.83 eV, 73% of their mean size (0.20 eV without RPBE)", "signs": "agree"}, "in_rev-vdW-DF2": {"copies_by_their_bonds": {"C to 1 Si and 2 Ti; C to 3 Ti": 1}, "bonds_to_the_slab_Å": {"C–Si": "1.97", "C–Ti": "1.96 to 2.24"}, "mean_bader_charge_e": -1.93, "work_function_eV": 4.55, "moment_of_the_cell_μB": {"clean": 2.07, "with_it": 1.32}, "largest_move_of_a_slab_atom_Å": 0.25, "the_last_copy's_wavenumbers_cm-1": "337 385 437 496 560 730 1041 1218 2974", "structure_Å": "C 0.00 7.45 0.94; C 0.00 8.81 1.31; H 0.00 9.15 2.36"}}, {"copies": 4, "per_nm²": 2.8, "each_further_copy_eV": {"rev-vdW-DF2": 1.65, "r²SCAN+rVV10": 1.91, "optB88-vdW": 1.67, "RPBE": 2.45, "range": "0.80 eV, 42% of their mean size (0.26 eV without RPBE)", "signs": "agree"}, "mean_of_all_copies_eV": {"rev-vdW-DF2": 1.45, "r²SCAN+rVV10": 1.7, "optB88-vdW": 1.48, "RPBE": 2.26}, "in_rev-vdW-DF2": {"copies_by_their_bonds": {"C to 1 Si and 2 Ti; C to 3 Ti": 3, "C to 1 Si and 2 Ti; C to 1 Si and 3 Ti": 1}, "bonds_to_the_slab_Å": {"C–Si": "1.85 to 1.99", "C–Ti": "1.95 to 2.62"}, "to_the_nearest_other_copy_Å": "3.48 to 3.74", "mean_bader_charge_e": -1.98, "work_function_eV": 4.48, "moment_of_the_cell_μB": {"clean": 2.07, "with_it": 1.11}, "largest_move_of_a_slab_atom_Å": 0.37, "the_last_copy_is_bonded": "C to 1 Si and 2 Ti; C to 3 Ti", "the_last_copy's_wavenumbers_cm-1": "340 371 437 512 553 727 1045 1236 2969", "structure_Å": "C 2.14 4.67 0.67; C 2.98 3.59 1.04; H 2.72 3.00 1.93; C -0.03 -0.02 0.97; C -0.02 1.36 1.29; H -0.01 1.73 2.33; C -0.01 7.47 0.98; C -1.16 6.76 1.37; H -1.45 6.61 2.42; C 6.45 3.73 0.97; C 6.45 5.07 1.39; H 6.48 5.37 2.45"}}, {"copies": 5, "per_nm²": 3.5, "each_further_copy_eV": {"rev-vdW-DF2": 3.08, "r²SCAN+rVV10": 3.37, "optB88-vdW": 3.17, "RPBE": 3.91, "range": "0.83 eV, 25% of their mean size (0.29 eV without RPBE)", "signs": "agree"}, "mean_of_all_copies_eV": {"rev-vdW-DF2": 1.78, "r²SCAN+rVV10": 2.03, "optB88-vdW": 1.82, "RPBE": 2.59}, "in_rev-vdW-DF2": {"copies_by_their_bonds": {"C to 1 Si and 2 Ti; C to 3 Ti": 3, "C to 1 Si and 2 Ti (×2)": 1, "C to 1 Si and 2 Ti; C to 2 Si and 2 Ti": 1}, "bonds_to_the_slab_Å": {"C–Si": "1.76 to 2.06", "C–Ti": "1.95 to 2.42"}, "to_the_nearest_other_copy_Å": "3.36 to 3.50", "work_function_eV": 4.38, "moment_of_the_cell_μB": {"clean": 2.07, "with_it": 1.11}, "largest_move_of_a_slab_atom_Å": 0.29, "the_last_copy_is_bonded": "C to 1 Si and 2 Ti; C to 3 Ti", "the_last_copy's_wavenumbers_cm-1": "334 379 445 497 562 718 1041 1225 2966", "structure_Å": "C 3.85 6.40 0.69; C 5.12 6.90 0.98; H 5.38 7.34 1.95; C 6.44 11.14 0.98; C 5.26 10.47 1.34; H 4.93 10.30 2.37; C -0.02 7.49 0.99; C -1.19 6.82 1.39; H -1.48 6.67 2.44; C 1.24 4.29 0.64; C 1.61 2.93 0.88; H 1.90 2.56 1.89; C 6.54 3.70 0.99; C 5.35 3.06 1.37; H 5.07 2.86 2.41"}}, {"copies": 6, "per_nm²": 4.2, "each_further_copy_eV": {"rev-vdW-DF2": 3.29, "r²SCAN+rVV10": 3.69, "optB88-vdW": 3.27, "RPBE": 4.11, "range": "0.84 eV, 23% of their mean size (0.42 eV without RPBE)", "signs": "agree"}, "mean_of_all_copies_eV": {"rev-vdW-DF2": 2.03, "r²SCAN+rVV10": 2.31, "optB88-vdW": 2.06, "RPBE": 2.84}, "in_rev-vdW-DF2": {"copies_by_their_bonds": {"C to 1 Si and 2 Ti; C to 3 Ti": 3, "C to 1 Si and 2 Ti (×2)": 3}, "bonds_to_the_slab_Å": {"C–Si": "1.76 to 1.98", "C–Ti": "1.96 to 2.38"}, "to_the_nearest_other_copy_Å": "3.53 to 3.54", "mean_bader_charge_e": -2.11, "work_function_eV": 4.27, "moment_of_the_cell_μB": {"clean": 2.07, "with_it": 1.09}, "largest_move_of_a_slab_atom_Å": 0.3, "the_last_copy_is_bonded": "C to 1 Si and 2 Ti; C to 3 Ti", "the_last_copy's_wavenumbers_cm-1": "349 368 439 488 555 714 1026 1220 2962", "structure_Å": "C -0.05 7.45 1.00; C 1.16 6.84 1.37; H 1.46 6.66 2.41; C 2.68 2.87 0.67; C 1.37 3.24 0.98; H 1.12 3.72 1.94; C 2.67 10.30 0.67; C 1.37 10.69 0.98; H 1.11 11.17 1.94; C 9.12 6.58 0.68; C 7.82 6.97 0.98; H 7.56 7.45 1.94; C 6.40 3.73 1.00; C 7.61 3.12 1.37; H 7.91 2.94 2.41; C -6.50 11.17 1.00; C -5.28 10.57 1.37; H -4.98 10.39 2.41"}}, {"copies": 8, "per_nm²": 5.6, "each_further_copy_eV": {"rev-vdW-DF2": 3.29, "r²SCAN+rVV10": 3.58, "optB88-vdW": 3.32, "RPBE": 4.17, "range": "0.88 eV, 25% of their mean size (0.29 eV without RPBE)", "signs": "agree"}, "mean_of_all_copies_eV": {"rev-vdW-DF2": 2.34, "r²SCAN+rVV10": 2.63, "optB88-vdW": 2.38, "RPBE": 3.17}, "in_rev-vdW-DF2": {"copies_by_their_bonds": {"C to 1 Si and 2 Ti; C to 3 Ti": 3, "C to 1 Si and 2 Ti; C to 1 Si and 3 Ti": 3, "C to 2 Si and 2 Ti (×2)": 1, "C to 1 Si and 2 Ti (×2)": 1}, "bonds_to_the_slab_Å": {"C–Si": "1.76 to 2.39", "C–Ti": "1.94 to 2.52"}, "to_the_nearest_other_copy_Å": "3.03 to 3.33", "mean_bader_charge_e": -2.08, "work_function_eV": 4.25, "moment_of_the_cell_μB": {"clean": 2.07, "with_it": 1.16}, "largest_move_of_a_slab_atom_Å": 0.66, "the_last_copy_is_bonded": "C to 1 Si and 2 Ti; C to 1 Si and 3 Ti", "the_last_copy's_wavenumbers_cm-1": "261 338 425 497 507 720 1034 1191 2974", "structure_Å": "C -0.20 7.53 1.05; C 0.99 6.92 1.45; H 1.30 6.72 2.49; C -1.25 4.25 0.62; C -1.68 2.90 0.83; H -2.00 2.56 1.84; C 3.75 5.49 0.25; C 4.88 6.11 0.83; H 4.89 6.51 1.85; C -6.50 11.17 0.98; C -5.32 10.51 1.39; H -5.05 10.34 2.44; C 2.74 2.63 0.79; C 1.50 3.07 1.14; H 1.21 3.48 2.11; C 9.24 6.70 0.64; C 7.88 6.76 1.00; H 7.56 7.22 1.95; C 6.71 3.50 0.97; C 7.94 2.97 1.41; H 8.24 2.87 2.46; C 1.16 10.92 0.70; C 2.38 10.31 1.07; H 2.94 10.66 1.95"}}, {"copies": 10, "per_nm²": 6.9, "each_further_copy_eV": {"rev-vdW-DF2": 3.93, "r²SCAN+rVV10": 4.27, "optB88-vdW": 4.0, "RPBE": 4.9, "range": "0.97 eV, 23% of their mean size (0.34 eV without RPBE)", "signs": "agree"}, "mean_of_all_copies_eV": {"rev-vdW-DF2": 2.66, "r²SCAN+rVV10": 2.95, "optB88-vdW": 2.7, "RPBE": 3.52}, "in_rev-vdW-DF2": {"copies_by_their_bonds": {"C to 1 Si and 2 Ti (×2)": 3, "C to 1 Si and 2 Ti; C to 3 Ti": 3, "C to 1 Si and 2 Ti; C to 1 Si and 3 Ti": 2, "C to 1 Si and 2 Ti; C to 2 Si and 2 Ti": 1, "C to 2 Si and 2 Ti (×2)": 1}, "bonds_to_the_slab_Å": {"C–Si": "1.75 to 2.42", "C–Ti": "1.96 to 2.57"}, "to_the_nearest_other_copy_Å": "2.67 to 3.08", "mean_bader_charge_e": -2.03, "work_function_eV": 4.16, "moment_of_the_cell_μB": {"clean": 2.07, "with_it": 1.15}, "largest_move_of_a_slab_atom_Å": 0.75, "the_last_copy_is_bonded": "C to 1 Si and 2 Ti; C to 1 Si and 3 Ti", "the_last_copy's_wavenumbers_cm-1": "250 333 395 533 750 767 1020 1243 3005", "structure_Å": "C 2.71 2.92 0.67; C 1.36 3.12 0.99; H 1.06 3.59 1.94; C 6.35 3.73 1.08; C 7.46 3.03 1.47; H 7.82 2.83 2.49; C -0.12 7.55 1.03; C 1.02 6.88 1.43; H 1.37 6.72 2.46; C -6.18 10.94 0.87; C -4.98 10.40 1.37; H -4.72 10.30 2.44; C 9.41 7.87 0.66; C 8.03 7.54 0.96; H 7.87 6.73 1.71; C 2.69 10.01 0.74; C 1.48 10.50 1.12; H 1.24 10.93 2.11; C 3.98 6.28 0.78; C 5.19 6.92 0.92; H 5.51 7.41 1.87; C -1.25 11.79 0.61; C -1.72 10.48 0.91; H -2.14 10.24 1.91; C -3.10 4.71 0.87; C -1.73 4.81 0.96; H -1.11 4.78 1.88; C 10.21 1.63 0.17; C 11.35 2.15 0.80; H 11.38 2.46 1.86"}}, {"copies": 13, "per_nm²": 9.0, "mean_of_all_copies_eV": {"rev-vdW-DF2": 3.07, "r²SCAN+rVV10": 3.4, "optB88-vdW": 3.05, "RPBE": 3.85}, "in_rev-vdW-DF2": {"copies_by_their_bonds": {"C to 1 Si and 2 Ti; C to 1 Si and 3 Ti": 4, "C to 1 Si and 2 Ti; C to 3 Ti": 2, "C to 1 Si and 1 Ti; C to 1 Ti": 2, "C to 1 Si and 2 Ti (×2)": 1, "C to 1 Si and 2 Ti; C to 1 Ti": 1, "C to 1 Si and 3 Ti; C to 2 Si and 2 Ti": 1, "C to 1 Si and 2 Ti; C to 2 Si and 2 Ti": 1, "C to 1 Ti": 1}, "bonds_to_the_slab_Å": {"C–Si": "1.79 to 2.12", "C–Ti": "1.96 to 2.62"}, "to_the_nearest_other_copy_Å": "2.57 to 3.08", "mean_bader_charge_e": -1.71, "work_function_eV": 4.19, "moment_of_the_cell_μB": {"clean": 2.07, "with_it": 1.06}, "largest_move_of_a_slab_atom_Å": 1.47, "the_last_copy_is_bonded": "C to 1 Si and 2 Ti; C to 1 Si and 3 Ti", "the_last_copy's_wavenumbers_cm-1": "356 400 417 488 563 666 990 1120 2990", "structure_Å": "C 6.50 3.90 0.91; C 6.70 5.17 1.45; H 6.67 5.45 2.51; C 6.94 0.09 0.48; C 7.66 1.16 0.88; H 8.13 1.30 1.87; C 3.25 10.17 1.40; C 3.56 11.21 2.16; H 3.35 11.40 3.21; C -0.02 -0.10 1.03; C 0.03 1.21 1.47; H 0.21 1.54 2.50; C 7.89 8.01 0.66; C 9.00 7.06 0.89; H 9.21 6.79 1.94; C 0.06 4.30 0.11; C 1.18 4.92 0.69; H 1.54 4.75 1.71; C -2.98 9.47 2.02; C -1.95 9.21 2.64; H -1.11 9.04 3.29; C 3.59 6.69 0.83; C 4.90 7.10 1.07; H 5.18 7.54 2.04; C 3.54 3.50 2.13; C 3.83 4.58 2.69; H 3.87 5.39 3.40; C 3.26 0.60 0.61; C 4.58 1.04 0.86; H 5.07 0.84 1.83; C 2.17 7.93 3.19; C 2.11 7.72 4.40; H 2.05 7.56 5.46; C 10.02 3.06 0.68; C 10.17 4.40 1.09; H 10.73 4.62 2.01; C 0.08 7.98 0.84; C -0.89 7.00 1.24; H -0.94 6.58 2.26"}}], "denser_layers": "The search stopped once further copies bound over 3.5 eV more weakly than a lone one on PET-MAD. Beyond 10 in the cell further copies bind over 3.5 eV more weakly than a lone one in rev-vdW-DF2, so those rows are forced packings. A real layer may saturate well before that, or take up more by rebuilding the face further.", "whether_the_methods_agree_on_further_copies": {"margin_eV": 0.05, "on_each_member's_sign": {"agree": 6, "disagree": 0}, "on_each_pair's_order": {"agree": 14, "disagree": 1}}, "doubts": ["Some of these results are doubtful; see the notes after them."], "notes_on_the_results": {"doubts": ["The layer of 1 has no spin in r²SCAN+rVV10, which would make the slab a stronger magnet. Its energy includes rev-vdW-DF2's change with spin less the clean slab's, of -0.01 eV.", "The layer of 1 had the program's warning on its electronic state: unconfirmed state.", "The layer of 4 has no spin in r²SCAN+rVV10, which would make the slab a stronger magnet. Its energy includes rev-vdW-DF2's change with spin less the clean slab's, of -0.01 eV.", "The layer of 4 had the program's warning on its electronic state: unconfirmed state.", "The layer of 5 has no spin in r²SCAN+rVV10, which would make the slab a stronger magnet. Its energy includes rev-vdW-DF2's change with spin less the clean slab's, of -0.01 eV.", "The layer of 5 had the program's warning on its electronic state: unconfirmed state.", "The layer of 6 has no spin in r²SCAN+rVV10, which would make the slab a stronger magnet. Its energy includes rev-vdW-DF2's change with spin less the clean slab's, of -0.01 eV.", "The layer of 8 has no spin in r²SCAN+rVV10, which would make the slab a stronger magnet. Its energy includes rev-vdW-DF2's change with spin less the clean slab's, of 0.00 eV.", "The layer of 8 had the program's warning on its electronic state: unconfirmed state.", "The layer of 10 has no spin in r²SCAN+rVV10, which would make the slab a stronger magnet. Its energy includes rev-vdW-DF2's change with spin less the clean slab's, of 0.00 eV.", "The layer of 10 had the program's warning on its electronic state: unconfirmed state.", "The layer of 13 has no spin in r²SCAN+rVV10, which would make the slab a stronger magnet. Its energy includes rev-vdW-DF2's change with spin less the clean slab's, of 0.00 eV.", "The layer of 13 had the program's warning on its electronic state: unconfirmed state.", "The layer of 12 has no energy. In DFT two copies joined.", "With 13 in the cell, atoms of the slab move by up to 1.5 Å, which the listed structures don't show. So those energies include a lifting of atoms or a rebuilding of the face, which wasn't searched for itself. They can lie several eV a cell above the lowest, so no further copy's energy is listed between such a row and the next."]}, "run_times": ["a search for a fragment's layers with the learned potential PET-MAD (132 atoms): 2,627 s on 16 vCPUs (AMD EPYC).", "anneals by molecular dynamics, and relaxations with a learned potential, and not DFT, 8 runs (93 to 129 atoms): 55 to 116 s each on one shared H100.", "relaxations with a learned potential, and not DFT, 8 runs (93 to 129 atoms): 1 to 4 s each on one shared H100.", "rev-vdW-DF2 relaxation of a slab in our DFT code, 35 runs (90 to 129 atoms): 266 to 2,506 s each on 16 vCPUs (AMD EPYC, Intel Xeon).", "rev-vdW-DF2 single point on a slab in our DFT code, with a search for lower electronic states, 11 runs (90 to 129 atoms): 38 to 9,352 s each on 16 vCPUs (AMD EPYC, Intel Xeon).", "r²SCAN+rVV10 single point on a slab in our DFT code, with a search for lower electronic states, 8 runs (90 to 129 atoms): 200 to 875 s each on 16 vCPUs (AMD EPYC, Intel Xeon).", "optB88-vdW single point on a slab in our DFT code, with a search for lower electronic states, 2 runs (90 to 93 atoms): 889 to 1,439 s each on 16 vCPUs (AMD EPYC).", "RPBE single point on a slab in our DFT code, with a search for lower electronic states, 2 runs (90 to 93 atoms): 1,175 to 1,630 s each on 16 vCPUs (AMD EPYC, Intel Xeon).", "rev-vdW-DF2 force constants of an adsorbate by finite differences in our DFT code, 7 runs (93 to 129 atoms): 737 to 4,056 s each on 16 vCPUs (AMD EPYC, Intel Xeon).", "rev-vdW-DF2 single point on a slab in our DFT code, with a search for lower electronic states, 6 runs (102 to 129 atoms): 507 to 1,854 s each on 32 vCPUs (AMD EPYC, Intel Xeon).", "optB88-vdW single point on a slab in our DFT code, with a search for lower electronic states, 6 runs (102 to 129 atoms): 301 to 1,228 s each on 32 vCPUs (AMD EPYC, Intel Xeon).", "RPBE single point on a slab in our DFT code, with a search for lower electronic states, 6 runs (102 to 129 atoms): 479 to 2,236 s each on 32 vCPUs (AMD EPYC, Intel Xeon)."]}